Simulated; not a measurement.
{"formula": "Cu2CdSnTe3Se", "space_group": "Cm", "property": "spin–orbit splittings at the band edges", "method": {"name": "r²SCAN with spin–orbit coupling", "program": "dft", "known_error": "In our tests on 11 semiconductors with no atom heavier than tellurium, r²SCAN's split-off energies were typically 5% under the measured ones (in Carrier and Wei, arXiv:cond-mat/0403409), while its gaps are usually too narrow, and its spin splittings have had only one test against measurement (Sakano et al., arXiv:1205.3005)."}, "notes": ["The bands, and so the gap, were made self-consistent with spin–orbit coupling, with no atom moved.", "The remaining notes are on the crystal's structure and ground state.", "r²SCAN+rVV10 puts Cu's and Ag's filled d levels too high, so such a compound's gap is typically 0.6 to 1.1 eV too narrow, and can close.", "With spin–orbit coupling a gap in r²SCAN+rVV10 is usually too narrow, so it needn't be nearer the real one than the gap without."], "values": {"r²SCAN_gap_without_the_coupling_eV": 0.12, "r²SCAN_gap_with_the_coupling_eV": 0.0}, "structure": {"cell": {"a": 8.645, "b": 8.661, "c": 7.406, "beta": 125.35}, "sites": [["Cu", "4b", 0, 0.2374, 0], ["Cd", "2a", 0.4826, 0, 0.478], ["Sn", "2a", 0.0055, 0, 0.483], ["Te", "2a", 0.6099, 0, 0.2022], ["Te", "4b", 0.1379, 0.2489, 0.7732], ["Se", "2a", 0.1045, 0, 0.2104]], "relaxed_in": "r²SCAN+rVV10", "starting_structure": "a calculated one from the Open Quantum Materials Database"}, "ground_state": {"method": "r²SCAN+rVV10", "program": "dft", "energy_above_hull_meV_per_atom": 25, "magnetic_order": "none"}, "notes_on_the_results": {"notes": ["With the coupling any gap is under 0.05 eV in this functional, so there are no band edges to tell of.", "HSE06 with the coupling keeps a gap, of 0.49 eV."]}, "run_times": {"this_property": ["r²SCAN single point, 2 runs (8 atoms): 10 s (45 k-points) and 27 s (180 k-points) on 4 vCPUs.", "r²SCAN single point with band energies (8 atoms, 5×5×5 k-mesh, bands at 194 k-points): 20 s on 16 vCPUs (AMD EPYC).", "r²SCAN single point with band energies, 2 runs (8 atoms, 5×5×5 k-mesh): 19 s (bands at 9 k-points) and 22 s (bands at 10 k-points) on 4 vCPUs (AMD EPYC).", "r²SCAN+SOC single point with band energies (8 atoms, 75 k-points, with a search for the band edges over many further k-points): 58 s on 16 vCPUs (AMD EPYC).", "Together these used 26 vCPU-minutes."]}}